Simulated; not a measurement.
{"formula": "V3NiAl", "space_group": "P2_1/m", "property": "magnetic moments under pressure", "method": {"name": "r²SCAN, from cells of slightly less and more volume with the shape and atoms relaxed, at 0 K", "program": "dft", "known_error": "In our tests of r²SCAN on three strongly magnetic metals, the net moment's fall with pressure was within 12% of the measured one in two of them, but three times too small in YFe₂, and in 29 crystals whose d ln m/d ln V was 1 or more, another meta-GGA found no magnetic order in half, and typically differed by a factor of two in the rest."}, "notes": ["The remaining notes are on the crystal's structure and ground state.", "r²SCAN can give a metal moments that are too large, or that the real one lacks, and can choose the wrong order."], "structure": {"cell": {"a": 5.008, "b": 4.135, "c": 6.471, "beta": 103.56}, "sites": [["V", "2e", 0.0549, 0.25, 0.3464], ["V", "2e", 0.6587, 0.25, 0.5456], ["V", "2e", 0.8455, 0.25, 0.9555], ["Ni", "2e", 0.4501, 0.25, 0.1536], ["Al", "2e", 0.2682, 0.25, 0.765]], "relaxed_in": "r²SCAN", "starting_structure": "a calculated one from the Alexandria database"}, "values": {"log_moment_slope_with_log_volume": 3.08, "hydrostatic_bulk_modulus_GPa": 161}, "ground_state": {"method": "r²SCAN", "program": "dft", "energy_above_hull_meV_per_atom": 54, "magnetic_order": "antiferromagnetic"}, "notes_on_the_results": {"notes": ["With 2% less and more volume (steps of 0.02 in ln V), and the shape and atoms relaxed, in the same magnetic order, the pressure changes by +3.35 and −3.08 GPa, which is a bulk modulus of 161 GPa. Each 1% of volume changes a by 0.31%, b by 0.35% and c by 0.34%, and the angles too.", "The integral of the spin density's size, which is 0.75 μB per atom, changes by −6.30% when squeezed and by +6.02% when stretched, so d ln m/d ln V is 3.08."]}, "run_times": {"this_property": ["r²SCAN relaxation in a fixed cell, 9 runs (20 atoms, 320 k-points, spin-polarised): from 61 s to 2.0 min (both of those: 4 steps) on 16 vCPUs, summing to 13 min."]}}